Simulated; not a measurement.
{"material": "amorphous Si₉₀Li₁₀ oxide", "family": "silicate glasses and oxynitrides", "design": {"base": "Si", "second": "Li", "second_percent": 10, "third": null, "third_percent": 0, "fourth": null, "fourth_percent": 0, "nitrogen": 0}, "nominal_atomic_percent": {"Li": 3.51, "O": 64.91, "Si": 31.58}, "method": "One cell of this glass, which learned potentials quenched from the melt and DFT then relaxed. One cell's values scatter about the glass's. Springs kept the hot anions from pairing. So fast a quench leaves more disorder than a real glass has, and the composition may really crystallise or unmix. VASP then calculated the cells in r²SCAN+rVV10 at one k-point, without spin. A cell counts as relaxed if no force is over 0.15 eV/Å. A learned potential proposes how the ions follow a strain or a field, and directions in which it slides are pinned. That can leave one cell's modulus a fifth too high. The moduli are Voigt's averages, an upper bound. Neighbours are counted within 1.32 times the cation's usual distance to its three nearest anions, and their means are over the cations. The mean bond length averages each kind of bond's median. The formation energy is from the elements' crystals and molecules, whose runs had their own cutoff and k-meshes, with no correction. The electrons' responses are plain r²SCAN's. The spectrum is of independent electrons on a finer mesh, with the empty bands raised by HSE06's shift. Tauc's line is fitted where α is 30,000 to 200,000 per cm, and no gap is given where it ends well below the cells' lowest transitions. The index is at 633 nm, from ε∞ in a finite field, with that spectrum's dispersion.", "check_against_measurements": {"summary": "Against measurements on dense films and bulk glasses of oxides and oxynitrides, this method's mean error, and its root-mean-square error in a change, were: density 1% low and 5% (45 cases); Young's modulus 18% low and 21% (29 cases); index 1% high and 3% (34 cases); dielectric constant κ 3% low and 37% (76 cases); Tauc gap 13% low and 23% (31 cases, and 1 with no value). Over amorphous materials of all sorts, they were 1% high and 2% for 50 bond lengths, and 1% high and 13% for 53 coordination numbers. No formation energy or thermal conductivity was compared.", "properties": {"density": {"bar": "met", "least_change_taken_as_resolved": "12%"}, "Young's modulus": {"bar": "missed, with an error in a change of 21% (23% among films), against a bar of 11% and 64% for predicting no change", "least_change_taken_as_resolved": "26%"}, "refractive index": {"bar": "missed, with an error in a change of 4.1% among films, against a bar of 3.5% and 19% for predicting no change", "least_change_taken_as_resolved": "7%"}, "dielectric constant κ": {"bar": "missed, with an error in a change of 37% (45% among films), against a bar of 15% and 90% for predicting no change", "least_change_taken_as_resolved": "57%"}, "Tauc gap": {"bar": "missed, with an error in a change of 23%, against a bar of 9% and 39% for predicting no change", "least_change_taken_as_resolved": "26%"}, "mean bond length": {"bar": "missed, with an error in a change of 2.7% among films, against a bar of 2% and 22% for predicting no change", "least_change_taken_as_resolved": "4%"}, "mean coordination number": {"bar": "missed, with an error in a change of 13% (15% among films), against a bar of 10% and 69% for predicting no change", "least_change_taken_as_resolved": "17%"}}}, "atoms_in_the_cell": {"Li": 4, "O": 64, "Si": 31}, "density_g_per_cm3": 2.234, "youngs_modulus_gpa": 47.038, "mean_coordination": 3.971, "mean_bond_length_angstrom": 1.664, "formation_energy_ev_per_atom": -2.955, "static_dielectric_constant": 4.435, "refractive_index": 1.474, "tauc_gap_ev": 7.744, "bulk_modulus_gpa": 15.199, "shear_modulus_gpa": 23.897, "electronic_dielectric_constant": 2.151, "hse06_gap_between_levels_at_gamma_ev": 5.483, "failures": [], "structure_from_the_learned_potential": {"cubic_cell_side_angstrom": 11.338, "positions_angstrom": {"Li": [[9.847, 11.225, 3.515], [6.867, 6.608, 8.145], [10.662, 10.225, 1.052], [6.577, 10.34, 2.805]], "O": [[8.045, 3.823, 2.776], [2.043, 10.955, 4.456], [6.589, 1.817, 1.935], [4.588, 7.163, 9.769], [3.67, 5.451, 0.317], [5.291, 8.912, 7.709], [4.539, 8.285, 5.227], [3.507, 7.554, 2.921], [8.883, 7.998, 4.801], [6.037, 1.464, 10.663], [0.324, 8.558, 9.25], [8.981, 6.56, 0.066], [9.838, 1.301, 6.887], [5.093, 9.653, 10.237], [10.405, 2.581, 1.327], [9.924, 3.878, 7.132], [3.712, 2.838, 0.992], [9.549, 9.098, 10.743], [0.429, 10.96, 6.464], [0.06, 10.847, 10.613], [7.931, 7.601, 9.161], [6.669, 10.82, 0.827], [1.289, 1.998, 5.504], [6.177, 2.543, 8.283], [1.266, 7.042, 7.356], [1.169, 4.658, 6.089], [10.576, 1.967, 10.133], [8.873, 5.376, 4.722], [2.471, 9.869, 2.106], [11.055, 4.954, 0.35], [4.906, 3.749, 10.197], [1.425, 3.566, 1.852], [9.328, 10.329, 5.838], [2.335, 1.12, 2.439], [6.803, 9.475, 5.597], [2.889, 0.46, 6.868], [4.716, 5.737, 4.326], [2.028, 6.564, 9.8], [1.351, 1.035, 8.859], [5.67, 3.358, 3.852], [2.883, 8.808, 8.74], [7.72, 2.758, 6.258], [4.993, 9.191, 1.562], [10.018, 10.464, 8.401], [3.952, 1.434, 9.162], [7.628, 4.746, 8.014], [7.127, 8.382, 0.24], [9.397, 6.486, 7.009], [2.986, 7.968, 0.4], [0.084, 10.934, 2.574], [2.596, 2.985, 7.535], [6.484, 6.914, 6.44], [5.841, 4.269, 1.342], [1.559, 1.619, 0.025], [10.58, 4.617, 2.933], [8.497, 1.217, 0.192], [8.244, 10.26, 3.507], [3.35, 3.593, 5.05], [5.527, 4.191, 6.364], [9.998, 5.369, 9.267], [2.416, 6.713, 5.073], [11.149, 6.719, 5.151], [9.702, 2.836, 4.657], [8.822, 3.831, 10.983]], "Si": [[4.825, 4.249, 4.91], [8.27, 9.5, 4.907], [5.838, 8.312, 6.257], [4.492, 8.664, 9.058], [4.535, 4.099, 0.397], [9.543, 2.412, 11.3], [9.336, 2.668, 6.237], [3.333, 6.735, 10.747], [9.688, 5.236, 10.839], [3.461, 8.657, 1.778], [2.086, 3.336, 6.022], [1.642, 11.038, 2.876], [6.937, 1.041, 0.562], [11.23, 3.964, 1.625], [2.249, 2.266, 1.34], [9.543, 6.688, 5.412], [6.529, 3.349, 2.497], [2.729, 1.477, 8.126], [1.151, 6.282, 5.933], [5.251, 2.306, 9.556], [10.225, 11.075, 6.916], [5.947, 9.462, 0.264], [9.231, 5.148, 7.872], [9.278, 4.152, 3.772], [6.747, 3.606, 7.22], [3.829, 7.09, 4.427], [8.361, 7.883, 10.618], [1.626, 7.75, 8.749], [0.563, 1.037, 10.25], [10.628, 9.699, 9.679], [1.664, 0.414, 5.788]]}}, "structure_relaxed_by_dft": {"cubic_cell_side_angstrom": 11.264, "positions_angstrom": {"Li": [[9.76, 0.357, 3.359], [6.866, 6.681, 8.011], [10.55, 10.081, 1.179], [6.581, 10.463, 2.951]], "O": [[8.026, 3.783, 2.73], [2.02, 10.789, 4.44], [6.551, 1.785, 1.926], [4.574, 7.109, 9.668], [3.667, 5.42, 0.301], [5.288, 8.835, 7.595], [4.421, 8.187, 5.167], [3.366, 7.496, 2.846], [8.827, 8.014, 4.68], [6.102, 1.453, 10.556], [0.317, 8.482, 9.223], [8.908, 6.478, 0.105], [9.739, 1.282, 6.822], [5.08, 9.592, 10.132], [10.383, 2.568, 1.382], [9.85, 3.871, 7.074], [3.766, 2.818, 1.021], [9.506, 9.018, 10.788], [0.349, 10.815, 6.414], [0.132, 10.725, 10.693], [7.93, 7.587, 9.118], [6.613, 10.726, 0.857], [1.253, 1.913, 5.476], [6.144, 2.521, 8.171], [1.2, 7.007, 7.259], [1.109, 4.573, 6.07], [10.567, 1.914, 10.115], [8.753, 5.358, 4.675], [2.342, 9.81, 2.017], [11.026, 4.908, 0.335], [4.882, 3.701, 10.102], [1.481, 3.568, 1.891], [9.078, 10.115, 6.138], [2.406, 1.122, 2.507], [6.65, 9.452, 5.323], [2.851, 0.361, 6.836], [4.653, 5.68, 4.2], [2.024, 6.458, 9.657], [1.378, 0.932, 8.86], [5.628, 3.315, 3.805], [2.865, 8.732, 8.626], [7.66, 2.791, 6.147], [4.873, 9.129, 1.518], [9.997, 10.505, 8.519], [3.974, 1.355, 9.099], [7.559, 4.755, 7.943], [7.05, 8.288, 0.274], [9.32, 6.492, 6.946], [2.893, 7.915, 0.317], [0.058, 11.012, 2.581], [2.575, 2.896, 7.494], [6.533, 6.926, 6.265], [5.871, 4.265, 1.294], [1.62, 1.6, 0.086], [10.54, 4.652, 2.921], [8.512, 1.145, 0.274], [8.326, 10.441, 3.589], [3.296, 3.538, 5.005], [5.456, 4.215, 6.299], [9.936, 5.346, 9.206], [2.355, 6.567, 4.994], [11.029, 6.648, 5.064], [9.675, 2.821, 4.596], [8.788, 3.762, 10.923]], "Si": [[4.76, 4.211, 4.838], [8.229, 9.52, 4.893], [5.779, 8.277, 6.098], [4.477, 8.606, 8.948], [4.548, 4.078, 0.376], [9.533, 2.361, 0.011], [9.274, 2.661, 6.175], [3.305, 6.672, 10.626], [9.638, 5.177, 10.776], [3.342, 8.602, 1.705], [2.042, 3.261, 5.989], [1.618, 10.992, 2.871], [6.931, 1.003, 0.565], [11.213, 3.961, 1.64], [2.306, 2.258, 1.394], [9.423, 6.689, 5.34], [6.505, 3.328, 2.463], [2.727, 1.39, 8.09], [1.085, 6.194, 5.865], [5.257, 2.263, 9.466], [10.107, 10.982, 6.974], [5.882, 9.384, 0.27], [9.164, 5.15, 7.811], [9.234, 4.155, 3.734], [6.687, 3.618, 7.131], [3.733, 7.007, 4.33], [8.311, 7.817, 10.6], [1.598, 7.68, 8.656], [0.621, 0.977, 10.268], [10.59, 9.631, 9.731], [1.616, 0.323, 5.767]]}}, "run_times": ["melt and quench on the learned potential PET-MAD-S 1.6 (102 atoms): 3,561 s on 4 vCPUs (Intel Xeon).", "r²SCAN+rVV10 relaxation in VASP, 6 runs (99 to 102 atoms): 225 to 1,760 s each on 16 vCPUs (AMD EPYC, Intel Xeon).", "r²SCAN response to a field in VASP, 4 runs (99 to 102 atoms): 804 to 1,632 s each on 16 vCPUs (AMD EPYC, Intel Xeon).", "r²SCAN response to a field in VASP (again, by damped steps, as the Born charges had missed their sum rule), 4 runs (99 to 102 atoms): 1,234 to 1,941 s each on 16 vCPUs (AMD EPYC, Intel Xeon).", "r²SCAN+rVV10 force constants in VASP, 4 runs (99 to 102 atoms): 390 to 970 s each on 16 vCPUs (AMD EPYC, Intel Xeon).", "r²SCAN+rVV10 elastic constants in VASP, 6 runs (99 to 102 atoms): 758 to 1,835 s each on 16 vCPUs (AMD EPYC, Intel Xeon).", "HSE06 levels in VASP, 4 runs (99 to 102 atoms): 113 to 241 s each on 16 vCPUs (AMD EPYC, Intel Xeon).", "r²SCAN optical spectrum in VASP, 4 runs (99 to 102 atoms): 320 to 654 s each on 16 vCPUs (AMD EPYC, Intel Xeon).", "melt and quench on the learned potential PET-MAD-S 1.6 (with VASP's single points, to correct its pressure), 5 runs (99 to 102 atoms): 6,381 to 7,759 s each on 4 vCPUs (AMD EPYC)."]}